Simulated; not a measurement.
{"formula": "CdGaSbO5", "space_group": "C2/c", "property": "relaxed structure and formation energy", "method": {"name": "r²SCAN", "program": "dft", "known_error": "On oxides and halides in our tests, it missed measured formation enthalpies by 0.07 eV per atom and volumes by 1% on average. Its competing phases and elements may have used any of our builds. Put on one zero, their energies agreed within 0.13 meV per atom in nine of ten, but about one magnetic run in fifty ended in another state."}, "notes": ["A learned potential took the relaxation's first steps, and DFT finished it. No distortion of lower symmetry was looked for, except any that an order of spins or orbitals brings, so the crystal may be unstable against one.", "The values with spin–orbit coupling rest on a further run, with no atom moved. All the others leave it out.", "The hull is built from a list of measured and predicted phases of these elements, in the same method. Most of those were relaxed by a learned potential and then loosely by DFT, which in a few left the potential's cell as it was.", "A label such as O1 counts that element's sites, in the structure's order.", "Our list of phases has no other structure of this formula, so none was compared.", "The gap of an oxide of Zn, Cd, In or tetravalent Sn in r²SCAN is often half the real one."], "values": {"formation_energy_eV_per_atom": -1.694, "energy_above_hull_meV_per_atom": 21, "cohesive_energy_eV_per_atom": 4.28, "band_gap_eV": 2.26, "gap_is_direct": true, "least_direct_gap_eV": 2.26, "density_g_per_cm3": 6.37, "volume_Å3_per_atom": 12.51, "magnetic_order": "none", "formation_energy_with_spin_orbit_eV_per_atom": -1.688, "band_gap_with_spin_orbit_eV": 2.27, "least_direct_gap_with_spin_orbit_eV": 2.27, "dimensions_of_bonding": 3, "is_polar": false, "nearest_neighbours_Å": {"Ga–O": 1.83, "Sb–O": 1.97, "Cd–O": 2.28}, "neighbours": {"Cd": "7 O (5 at 2.28 to 2.41 and 2 at 2.76 Å) [2 more O at 3.25 Å]", "Ga": "4 O at 1.83 Å [GaO₄ tetrahedron, angles 98 to 116°]", "Sb": "6 O (2 at 1.97 and 4 at 1.99 Å) [SbO₆ octahedron, angles 84 to 96°]", "O1": "2 Sb at 1.99 Å (135° apart) and 1 Cd at 2.28 Å", "O2": "1 Ga at 1.83 Å, 1 Sb at 1.99 Å (Ga–O–Sb 125°) and 2 Cd at 2.33 and 2.76 Å", "O3": "1 Ga at 1.83 Å, 1 Sb at 1.97 Å (Ga–O–Sb 133°) and 1 Cd at 2.41 Å"}, "shortest_distances_of_other_pairs_Å": {"Cd–Ga": 3.17, "Ga–Sb": 3.38, "Cd–Sb": 3.39, "Sb–Sb": 3.67, "Ga–Ga": 3.97}, "lowest_mixture_of_other_formulas": [{"formula": "Cd2Sb2O7", "space_group": "Fd-3m", "share_of_atoms": 0.688, "formation_energy_eV_per_atom": -1.547, "structure_is_from": "the Materials Project"}, {"formula": "Ga2O3", "space_group": "C2/m", "share_of_atoms": 0.312, "formation_energy_eV_per_atom": -2.087, "structure_is_from": "the Materials Project"}], "energy_above_that_mixture_meV_per_atom": 21}, "structure": {"cell": {"a": 6.619, "b": 9.046, "c": 7.338, "beta": 114.31}, "sites": [["Cd", "4e", 0, 0.3361, 0.25], ["Ga", "4e", 0, 0.6862, 0.25], ["Sb", "4a", 0, 0, 0], ["O", "4e", 0, 0.0839, 0.25], ["O", "8f", 0.1177, 0.1972, 0.6147], ["O", "8f", 0.1886, 0.446, 0.9275]], "relaxed_in": "r²SCAN", "before_relaxation": {"source": "a calculated one from the Alexandria database", "space_group": "C2/c", "cell": {"a": 6.787, "b": 9.139, "c": 7.479, "beta": 115.1}, "sites": [["Cd", "4e", 0, 0.3341, 0.25], ["Ga", "4e", 0, 0.6859, 0.25], ["Sb", "4a", 0, 0, 0], ["O", "4e", 0, 0.0831, 0.25], ["O", "8f", 0.1125, 0.1996, 0.6113], ["O", "8f", 0.189, 0.4492, 0.9227]]}}, "notes_on_the_results": {"notes": ["Through its 7 O, Cd shares edges with 2 Cd, 1 Ga and 4 Sb, and corners with 4 Ga. Through its 4 O, Ga shares an edge with 1 Cd, and corners with 4 Cd and 4 Sb. Through its 6 O, Sb shares edges with 4 Cd, and corners with 4 Ga and 2 Sb (Sb–O–Sb 135°).", "The formation energy is relative to hcp Cd, α-Ga, rhombohedral Sb and O₂ molecules.", "No moments survive from a start with parallel spins.", "The band gap is direct, at Γ."]}, "run_times": {"relaxation_and_ground_state": ["The learned potential PET-MAD, first guess at the structure, which DFT may not use (16 atoms): 16 s on 4 vCPUs (AMD EPYC).", "r²SCAN single point, 2 runs (16 atoms): 10 s (30 k-points) and 21 s (48 k-points, spin-polarised) on 4 vCPUs (Intel Xeon).", "r²SCAN single point (16 atoms, 192 k-points): 5 s on 16 vCPUs (AMD EPYC).", "r²SCAN relaxation (16 atoms, 48 k-points, 6 steps): 8 s on 16 vCPUs (Intel Xeon).", "r²SCAN single point with band energies (16 atoms, 48 k-points, bands at 116 k-points): 16 s on 16 vCPUs (Intel Xeon).", "r²SCAN single point with band energies (16 atoms, 48 k-points, bands at 5 k-points): 12 s on 4 vCPUs (Intel Xeon).", "r²SCAN+SOC single point with band energies (16 atoms, 30 k-points, bands at 11 k-points): 14 s on 16 vCPUs (Intel Xeon).", "Together these used 15 vCPU-minutes."]}}